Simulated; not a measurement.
{"formula": "Y2Co2Al", "space_group": "Immm", "property": "orbital make-up of the electronic states", "method": {"name": "r²SCAN, with Löwdin's projections of the states", "program": "our DFT code", "known_error": "In our tests on 61 crystals, our DFT code and VASP agreed within 0.05 eV on a centre and 1 point on a share nine times in ten, but another choice of orbitals often changes a share by 10 to 60% of itself, and typically moves a centre by 0.1 eV, or by 0.3 for an early metal's d and 0.7 for a metal's p."}, "notes": ["Our DFT code projects the states on free atoms' orbitals, made orthogonal by Löwdin's method, and our own script averages over energy, so counts and shares are approximate.", "A shell's centre is the mean energy of the middle 80% of its filled states, over all its element's atoms, and its marks are the means around their 10% and 90% points. Its count includes its share of the bonds, so a formally empty shell has one too.", "Energies are from the Fermi level, and states are counted down to −12 eV, or −17 for Y 4d and Al 3p. A shell may have gaps between its marks, so its centre is a mean and needn't be a level. Weight in a distant band can pull a mark far out, and the centre too.", "Densities of states are of both spins, and are converged to about 5%, except beside narrow peaks and in dips. Those at the Fermi level are averaged over about 0.1 eV, so beside a steep edge they take in its tail.", "The rest of the states lies in shells that aren't named, such as most elements' outer s, or in no orbital, as between the atoms. Most metals' empty p shells aren't projected on, so their neighbours' counts and shares take in part of that weight.", "The d shell of Y is wide enough to take in part of the neighbours' states, so its weight in the filled states and at the Fermi level can be too high.", "The remaining notes are on the crystal's structure and ground state.", "r²SCAN puts the magnetic metals Cr, Fe and Co too low in energy beside many of their compounds, so one that has been made can seem unstable, most of all where that element is among its competing phases.", "r²SCAN can give a metal moments that are too large, or that the real one lacks, and can choose the wrong order."], "caution": "The crystal's structure or ground state is in some doubt; see the notes after the results.", "values": {"filled_shells": {"Y 4d": {"electrons_per_atom": 2.1, "centre_eV": -2.05, "lower_mark_eV": -4.6, "upper_mark_eV": -0.5}, "Co 3d": {"electrons_per_atom": 7.8, "centre_eV": -2.13, "lower_mark_eV": -3.4, "upper_mark_eV": -0.9}, "Al 3p": {"electrons_per_atom": 2.6, "centre_eV": -2.4, "lower_mark_eV": -4.5, "upper_mark_eV": -0.5}}, "states_at_the_fermi_level_per_eV_per_atom": 0.42, "mean_states_per_eV_per_atom_in_ranges_from_the_fermi_level": {"−1.5 to 0 eV": 1.04, "−0.3 to 0 eV": 0.48, "0 to 0.3 eV": 0.66, "0 to 1.5 eV": 0.97}, "shares_at_the_fermi_level_percent": {"Y 4d": 38, "Co 3d": 30, "Al 3p": 19, "the rest": 13}, "states_at_the_fermi_level_per_eV_per_atom_of_its_element": {"Y 4d": 0.39, "Co 3d": 0.32, "Al 3p": 0.39}}, "structure": {"cell": {"a": 4.267, "b": 5.098, "c": 8.788}, "sites": [["Y", "4i", 0, 0, 0.3042], ["Co", "4g", 0, 0.2652, 0], ["Al", "2b", 0, 0.5, 0.5]], "relaxed_in": "r²SCAN", "starting_structure": "a calculated one, made by putting other elements into a structure from the Materials Project or the Crystallography Open Database and relaxing it with the learned potential PET-OMat"}, "ground_state": {"method": "r²SCAN", "program": "our DFT code", "energy_above_hull_meV_per_atom": 8, "magnetic_order": "ferromagnetic", "kind_of_order_is_decided_in_this_method": false}, "notes_on_the_results": {"notes": ["Within 1.5 eV of the Fermi level the density of states, per eV and atom and averaged over about 0.1 eV, is highest (1.69) at −1.10 eV. It stays above half of that from −1.58 to −0.68 eV, which reaches beyond those 1.5 eV. Within 1.5 eV of the Fermi level it is lowest (0.42) at the Fermi level.", "The remaining notes are on the crystal's structure and ground state.", "The magnetic order is undecided, since the lowest states are too close to rank with confidence."]}, "run_times": {"this_property": ["Our DFT code, r²SCAN single point with density of states (5 atoms, 9×9×9 k-mesh, 17×17×17 k-mesh for the density of states, spin-polarised): 47 s on 16 vCPUs (AMD EPYC)."]}}